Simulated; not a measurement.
{"film": "amorphous In–Ga–Zn oxide (In:Ga:Zn = 5:1:6)", "defect": "one added H", "method": "Plane-wave PAW DFT in VASP 6.6.1, with the potentials In_d, Ga_d_GW, Zn, O and H, at 450 eV, in a periodic amorphous cell of about 72 metal atoms, made self-consistent at the one k-point (¼, ¼, ¼). Each run begins with a rough one in PBEsol, which in a charged cell gives a BRMIX warning, as it starts from neutral atoms. Every run is a single point at a structure that r²SCAN relaxed in our DFT code, in a cell that a learned potential had quenched. A defect's structure is a minimum from a search about one site. It needn't be the lowest there, nor its charge the stable one. The cell has one defect for about 100 O, and a uniform background cancels any charge. Its O are matched to the perfect film's by the least movement, which also names any vacant site, and a distance from the defect is from the nearest of that site and its H. r²SCAN and LAK are meta-GGAs, and HSE06 is a screened hybrid. A quadrupole coupling, as NMR sees it, is C_Q = eQV_zz/h, where V_zz is the largest principal value in size of the electric field gradient at the nucleus, with the atoms at rest and no spin. η is that tensor's asymmetry, from 0 to 1, and near 1 the sign of C_Q means little. Q is 2.85783 for ²H, −25.58 for ¹⁷O, 772 for ¹¹⁵In, 107 for ⁷¹Ga and 122 for ⁶⁷Zn, in mb (Pyykkö, Mol. Phys. 116, 1328, 2018), the last good to 8%. The cores are frozen, so their polarisation is left out. The atoms described are any H, any hydroxyl's O, the nearest metal to any H on metal and, where electrons are trapped, the nearby metal or pair of metals whose spheres gain most s electrons in r²SCAN. Beside an H, those must also match the metals that hold the electrons in our DFT code. If that leaves no O or no metal, the most changed one is added, which is that within 4 Å whose 1s level the defect moves most, up or down. In, Ga and Zn count as bonded to O within 2.65, 2.35 and 2.5 Å, and to H within 2.45, 2.2 and 2.25, and H to O within 1.3.", "film's_making": "The film is modelled by 7 cubic, periodic and stoichiometric cells of 162 atoms, with no surface and no hydrogen of their own. A learned potential cooled each from a melt, at 10 K/ps from 1,900 to 700 K, at no pressure. 1 more of this film's cells was dropped for beginning to crystallise. r²SCAN relaxed the cells to zero pressure, though a cube keeps a shear stress of about 1 GPa, and aged them: it put a vacancy (neutral, and +2) or a proton at each O, or a hydride beside each metal atom, relaxed, undid that and relaxed again, and kept any form that was over 0.04 eV lower with no O–O or metal–metal bond. A wider search can still find lower ones. A sputtered or ALD film isn't made so, and its structure may differ.", "known_errors": "Against PySCF's r²SCAN with all electrons in 11 small molecules, the gradients at In, Ga and Zn were on average 10 to 12% too small with the usual potentials, and 2 to 4% with semicore ones, which free the next s and p shells. With either they were about 4% too small at O, and 3% too large at H. In four cells of amorphous InGaZnO₄, semicore potentials raised In's by 10%, Ga's by 9% and Zn's by 4%. No value here is corrected for that. In five defects' cells with the usual potentials, a cutoff of 600 eV or four k-points moved an element's in r²SCAN by under 1% on average. No larger cell was tried, and no second code has repeated a film.", "lab_check": "Against seven measured couplings of Zn, Ga and O in crystalline oxides and hydroxides, r²SCAN's median miss was 20%, which misses our bar of 15%, LAK's 20% and HSE06's 18%. r²SCAN's were 20 to 26% too small at three Ga, 43% at the one Zn, and up to 17% too large at three O. With semicore potentials, which we tried afterwards, its median miss was 18%. We found none at In or H, or in a film.", "series": "Quadrupole couplings: added H atoms in amorphous In–Ga–Zn oxide (In:Ga:Zn = 5:1:6)", "cell": {"name": "cell 1, site 103", "atoms_with_no_defect": "In30 Ga6 Zn36 O90", "side_Å": 12.66, "film's_density_g/cm³": 6.14}, "charge": "−1", "hydrogen_is": "H on metal", "atoms_within_4_Å_of_the_defect_or_described_below,_by_their_numbers_in_this_cell,_xyz_in_Å": "H 162: 0.00 0.00 0.00; Zn 49: -1.54 0.65 0.09; Zn 54: 1.11 0.27 1.35; O 128: 1.95 1.56 -0.09; In 12: -0.03 -1.12 -2.40; O 125: -0.56 -2.54 -0.73; O 140: -2.51 -0.96 0.32; O 120: 0.07 1.05 -2.52; O 130: 0.55 -1.55 2.20; O 158: -1.31 1.87 1.59; O 119: 1.93 -1.46 -1.65; In 4: -1.18 -2.35 1.32; Ga 33: 1.18 2.26 -1.61; O 152: -2.27 2.18 -1.06; O 85: 3.09 -0.59 1.10; In 11: 3.27 0.01 -1.00; O 109: 0.99 1.16 3.11; O 145: -2.07 -1.41 -2.75; In 1: -1.26 3.53 0.37; Zn 55: 2.39 -2.36 1.77; Zn 68: -1.01 1.31 3.43; In 7: 1.21 -3.52 -1.05; In 20: -2.85 -2.46 -1.18; O 107: -0.02 3.64 -1.65", "about_this_form": ["This form came from a search for H on metal, which usually isn't the lowest at this charge: in r²SCAN a hydroxyl beside a metal–metal bond is often lower."], "nuclei": [{"nucleus": "²H of atom 162", "is": "an H on metal", "neighbours_(and_how_many_O_each_metal_has)": "Zn at 1.67 Å (3 O), Zn at 1.77 Å (4 O); nearest O at 2.50 and 2.71 Å", "C_Q_MHz": {"r²SCAN": 0.047, "LAK": 0.048, "HSE06": 0.049}, "η": {"r²SCAN": 0.61, "LAK": 0.61, "HSE06": 0.62}}, {"nucleus": "¹⁷O of atom 145", "is": "the most changed O within 4 Å", "neighbours_(and_how_many_O_each_metal_has)": "Zn at 1.92 Å (5 O), In at 2.04 Å (6 O), In at 2.09 Å (6 O)", "from_the_defect_Å": 3.72, "in_the_perfect_film": "Zn at 2.01 Å (5 O), In at 2.07 Å (5 O), In at 2.19 Å (6 O), Zn at 2.22 Å (4 O)", "moved_from_there_Å": 0.59, "in_the_perfect_film_in_r²SCAN": {"C_Q_MHz": 1.94, "η": 0.06}, "C_Q_MHz": {"r²SCAN": 4.25, "LAK": 3.85, "HSE06": 4.52}, "η": {"r²SCAN": 0.49, "LAK": 0.53, "HSE06": 0.48}}, {"nucleus": "⁶⁷Zn of atom 49", "is": "the nearest metal to an H on metal", "neighbours": "O at 1.89, 1.95 and 2.05 Å; H at 1.67 Å; nearest metal In at 2.91 Å", "from_the_defect_Å": 1.67, "in_the_perfect_film": "O at 1.88, 1.98, 2.00 and 2.04 Å; nearest metal In at 2.91 Å", "moved_from_there_Å": 0.43, "in_the_perfect_film_in_r²SCAN": {"C_Q_MHz": -19.8, "η": 0.92}, "C_Q_MHz": {"r²SCAN": 19.2, "LAK": 19.6, "HSE06": 19.6}, "η": {"r²SCAN": 0.99, "LAK": 0.94, "HSE06": 0.97}}], "other_atoms_within_4_Å": {"columns": "the atom (and its neighbours), its distance from the defect in Å, C_Q in MHz in the perfect film in r²SCAN, the same here in r²SCAN, LAK and HSE06, and η here in r²SCAN", "rows": ["Zn 54 (4 O and 1 H, was 5 O) 1.77 -16.8 13.0 13.5 13.4 0.73", "O 128 (InGaZn2) 2.49 -2.04 -2.65 -2.56 -2.72 0.87", "In 12 (6 O) 2.65 69 269 268 284 0.67", "O 125 (In4) 2.71 2.67 3.58 3.28 3.80 0.14", "O 140 (In2Zn2) 2.71 2.00 2.22 2.15 2.29 0.50", "O 120 (In3Ga, was In2GaZn) 2.73 -2.92 1.70 1.62 -1.77 0.94", "O 130 (InZn3) 2.75 2.75 -2.59 -2.44 -2.78 0.94", "O 158 (InZn2, was InZn3) 2.78 3.37 5.06 4.77 5.25 0.96", "O 119 (In3Zn) 2.93 3.44 4.22 3.93 4.47 0.61", "In 4 (5 O) 2.95 369 329 325 347 0.30", "Ga 33 (4 O) 3.01 -20.0 -19.1 -19.1 -20.0 0.99", "O 152 (In3Zn) 3.32 -2.11 -2.54 -2.41 -2.64 0.73", "O 85 (In2Zn2) 3.33 4.19 3.03 2.79 3.21 0.89", "In 11 (6 O) 3.42 313 291 288 306 0.52", "O 109 (In2Zn2) 3.47 -1.50 -1.35 -1.35 -1.40 0.64", "In 1 (6 O) 3.77 -151 -403 -402 -430 0.40", "Zn 55 (4 O) 3.80 22.4 18.2 18.6 18.6 0.49", "Zn 68 (4 O) 3.81 -18.3 -19.3 -19.6 -20.4 0.29", "In 7 (6 O) 3.87 -179 -214 -212 -223 0.57", "In 20 (6 O, was 5 O) 3.94 331 339 337 356 0.72", "O 107 (In3Ga) 3.99 -4.08 -4.74 -4.55 -4.86 0.27"]}, "run_times": ["r²SCAN ground state, with core levels and field gradients, in VASP, 2 runs (162 to 163 atoms): 574 to 756 s each on 16 vCPUs (AMD EPYC, Intel Xeon).", "LAK ground state, with core levels and field gradients, in VASP (163 atoms): 664 s on 16 vCPUs (Intel Xeon).", "HSE06 ground state, with core levels and field gradients, in VASP (163 atoms): 3,155 s on 16 vCPUs (AMD EPYC)."]}